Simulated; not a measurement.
{"formula": "KLuP2O7", "space_group": "P2_1/c", "property": "phonon spectrum", "method": {"name": "harmonic phonons by finite displacements in r²SCAN", "program": "The DFT code for the forces and phonopy 4.13 for the interpolation, with our own scripts for the force constants and sums", "known_error": "In our tests of r²SCAN on insulators without moments, the highest optical frequency at Γ, without any longitudinal shift, was typically 1.3% from the measured one (91 crystals) and the entropy at 298 K 1.2% (62), with nine in ten within about 6 and 4%, but one soft polar mode was 30% too low."}, "notes": ["The force constants are from frozen waves at 8 distinct wavevectors, on a superlattice that is at least 15 Å across.", "The LO–TO splitting is from Born charges and ε∞ found by perturbation theory with r²SCAN.", "The optical frequencies at Γ are without the shift of the longitudinal modes.", "The sums over the modes are given whether or not the crystal survives to each temperature, and leave out anharmonicity and thermal expansion.", "An instability between the calculated wavevectors could be missed, as could a weak one to a uniform strain.", "The Debye temperature is that of a Debye spectrum with the same mean frequency, and can lie far from the usual one, which rests on the sound waves.", "The dispersion's lines are in the reciprocal axes of the conventional cell, and run from Γ up to the wave that doubles the primitive cell. A point with * is interpolated, which is least sure for the lowest branches, and can make a real mode imaginary. At ζ = 0 the longitudinal modes have their shift for that direction. Only the lowest and the highest modes are listed, and … stands for the rest.", "Wavevectors q are in the reciprocal axes of the conventional cell.", "The remaining notes are on the crystal's structure and ground state.", "The gap in r²SCAN is typically 20 to 30% too narrow, by our tests."], "structure": {"cell": {"a": 7.559, "b": 10.808, "c": 8.566, "beta": 107.11}, "sites": [["K", "4e", 0.1727, 0.179, 0.0682], ["Lu", "4e", 0.2329, 0.5961, 0.2538], ["P", "4e", 0.1298, 0.6022, 0.815], ["P", "4e", 0.4441, 0.6428, 0.6934], ["O", "4e", 0.0116, -0.0004, 0.2122], ["O", "4e", 0.0708, 0.7294, 0.7404], ["O", "4e", 0.1337, 0.5965, 0.9913], ["O", "4e", 0.3384, 0.5764, 0.8104], ["O", "4e", 0.3306, 0.6141, 0.52], ["O", "4e", 0.3653, 0.0841, 0.7601], ["O", "4e", 0.4584, 0.7205, 0.2371]], "relaxed_in": "r²SCAN", "starting_structure": "a calculated one from the Materials Project"}, "values": {"has_imaginary_modes": false, "highest_frequency_cm-1": 1243, "optical_frequencies_at_gamma_cm-1": [44, 46, 50, 50, 60, 60, 60, 70, 71, 77, 78, 81, 90, 93, 94, 95, 101, 103, 110, 110, 110, 112, 114, 120, 125, 132, 133, 136, 141, 148, 149, 152, 153, 155, 158, 167, 169, 170, 174, 177, 178, 181, 192, 198, 206, 222, 224, 234, 240, 245, 246, 247, 256, 297, 298, 299, 306, 309, 313, 320, 323, 328, 330, 331, 336, 374, 381, 393, 397, 420, 421, 424, 429, 460, 463, 468, 469, 489, 492, 501, 508, 536, 537, 537, 537, 566, 569, 570, 570, 573, 575, 577, 579, 625, 625, 627, 632, 747, 750, 752, 758, 910, 911, 912, 914, 1016, 1017, 1019, 1019, 1056, 1061, 1066, 1068, 1080, 1083, 1095, 1097, 1110, 1113, 1119, 1122, 1124, 1137, 1138, 1160, 1162, 1210, 1222, 1224], "highest_longitudinal_frequency_at_gamma_cm-1": 1243, "frequencies_at_zone_boundary_cm-1": {"q = (1/2, 0, 1/2)": [30, 30, 55, 55, 56, 56, 72, 72, 77, 77, 81, 81, 92, 92, 95, 95, 103, 103, 104, 104, 107, 107, 110, 110, 118, 118, 121, 121, 125, 125, 131, 131, 139, 139, 155, 155, 161, 161, 167, 167, 168, 168, 174, 174, 187, 187, 192, 192, 230, 230, 236, 236, 240, 240, 251, 251, 299, 299, 300, 300, 319, 319, 324, 324, 332, 332, 342, 342, 375, 375, 391, 391, 420, 420, 425, 425, 463, 463, 465, 465, 491, 491, 504, 504, 541, 541, 551, 551, 568, 568, 573, 573, 578, 578, 584, 584, 626, 626, 631, 631, 745, 745, 755, 755, 916, 916, 949, 949, 1017, 1017, 1021, 1021, 1057, 1057, 1065, 1065, 1082, 1082, 1106, 1106, 1111, 1111, 1122, 1122, 1134, 1134, 1140, 1140, 1198, 1198, 1233, 1233], "q = (0, 1/2, 0)": [31, 31, 48, 48, 53, 53, 59, 59, 65, 65, 70, 70, 82, 82, 88, 88, 95, 95, 101, 101, 103, 103, 111, 111, 115, 115, 122, 122, 127, 127, 133, 133, 144, 144, 150, 150, 159, 159, 161, 161, 172, 172, 186, 186, 189, 189, 204, 204, 222, 222, 238, 238, 248, 248, 258, 258, 299, 299, 303, 303, 316, 316, 325, 325, 331, 331, 336, 336, 387, 387, 389, 389, 422, 422, 426, 426, 462, 462, 469, 469, 490, 490, 505, 505, 537, 537, 538, 538, 570, 570, 572, 572, 574, 574, 577, 577, 625, 625, 630, 630, 750, 750, 755, 755, 911, 911, 913, 913, 1017, 1017, 1018, 1018, 1057, 1057, 1068, 1068, 1091, 1091, 1097, 1097, 1114, 1114, 1124, 1124, 1138, 1138, 1161, 1161, 1201, 1201, 1226, 1226], "q = (0, 0, 1/2)": [31, 31, 38, 38, 52, 52, 54, 54, 62, 62, 79, 79, 81, 81, 85, 85, 90, 90, 97, 97, 107, 107, 114, 114, 120, 120, 126, 126, 132, 132, 140, 140, 145, 145, 153, 153, 160, 160, 165, 165, 171, 171, 176, 176, 190, 190, 204, 204, 232, 232, 237, 237, 251, 251, 257, 257, 297, 297, 301, 301, 316, 316, 320, 320, 331, 331, 334, 334, 378, 378, 395, 395, 420, 420, 428, 428, 463, 463, 468, 468, 497, 497, 500, 500, 536, 536, 538, 538, 568, 568, 569, 569, 573, 573, 579, 579, 627, 627, 630, 630, 747, 747, 758, 758, 916, 916, 917, 917, 1017, 1017, 1020, 1020, 1062, 1062, 1066, 1066, 1082, 1082, 1095, 1095, 1110, 1110, 1119, 1119, 1129, 1129, 1147, 1147, 1223, 1223, 1238, 1238], "q = (1/2, 1/2, 1/2)": [35, 35, 54, 54, 58, 58, 58, 58, 61, 61, 77, 77, 95, 95, 96, 96, 100, 100, 103, 103, 108, 108, 111, 111, 122, 122, 124, 124, 133, 133, 134, 134, 145, 145, 153, 153, 160, 160, 165, 165, 169, 169, 172, 172, 187, 187, 193, 193, 230, 230, 234, 234, 243, 243, 249, 249, 297, 297, 298, 298, 319, 319, 322, 322, 335, 335, 336, 336, 384, 384, 386, 386, 421, 421, 424, 424, 463, 463, 465, 465, 491, 491, 504, 504, 543, 543, 548, 548, 570, 570, 572, 572, 575, 575, 584, 584, 626, 626, 631, 631, 745, 745, 755, 755, 916, 916, 944, 944, 1017, 1017, 1020, 1020, 1061, 1061, 1066, 1066, 1092, 1092, 1095, 1095, 1113, 1113, 1123, 1123, 1134, 1134, 1139, 1139, 1200, 1200, 1232, 1232], "q = (1/2, 0, 0)": [36, 44, 46, 46, 54, 57, 65, 66, 73, 73, 75, 75, 87, 88, 90, 92, 92, 92, 98, 100, 101, 106, 106, 109, 119, 120, 120, 125, 130, 130, 136, 140, 143, 144, 145, 154, 155, 159, 162, 167, 168, 170, 181, 185, 187, 194, 196, 199, 224, 225, 234, 238, 240, 241, 244, 252, 298, 300, 302, 303, 314, 316, 321, 323, 329, 336, 339, 343, 374, 380, 388, 396, 418, 423, 424, 425, 460, 461, 466, 468, 496, 496, 500, 502, 540, 544, 545, 554, 568, 570, 570, 575, 578, 580, 583, 584, 624, 628, 629, 632, 745, 746, 753, 757, 918, 919, 932, 935, 1017, 1018, 1019, 1019, 1056, 1061, 1063, 1066, 1080, 1084, 1101, 1109, 1111, 1116, 1116, 1117, 1131, 1137, 1157, 1161, 1180, 1212, 1218, 1222], "q = (1/2, 1/2, 0)": [38, 38, 40, 40, 52, 52, 59, 59, 64, 64, 73, 73, 86, 86, 91, 91, 96, 96, 101, 101, 107, 107, 108, 108, 116, 116, 123, 123, 126, 126, 141, 141, 148, 148, 155, 155, 162, 162, 166, 166, 170, 170, 174, 174, 192, 192, 197, 197, 224, 224, 237, 237, 239, 239, 247, 247, 296, 296, 300, 300, 319, 319, 320, 320, 333, 333, 336, 336, 382, 382, 391, 391, 420, 420, 424, 424, 460, 460, 467, 467, 496, 496, 502, 502, 544, 544, 546, 546, 569, 569, 572, 572, 579, 579, 585, 585, 627, 627, 631, 631, 745, 745, 755, 755, 920, 920, 927, 927, 1018, 1018, 1019, 1019, 1060, 1060, 1066, 1066, 1092, 1092, 1093, 1093, 1112, 1112, 1120, 1120, 1134, 1134, 1160, 1160, 1193, 1193, 1223, 1223], "q = (0, 1/2, 1/2)": [41, 41, 52, 52, 57, 57, 63, 63, 64, 64, 72, 72, 85, 85, 86, 86, 99, 99, 103, 103, 107, 107, 113, 113, 117, 117, 122, 122, 125, 125, 136, 136, 137, 137, 153, 153, 158, 158, 158, 158, 176, 176, 179, 179, 189, 189, 201, 201, 234, 234, 237, 237, 249, 249, 258, 258, 299, 299, 301, 301, 320, 320, 321, 321, 332, 332, 333, 333, 385, 385, 387, 387, 422, 422, 427, 427, 464, 464, 467, 467, 498, 498, 499, 499, 536, 536, 537, 537, 567, 567, 569, 569, 576, 576, 577, 577, 628, 628, 628, 628, 748, 748, 757, 757, 916, 916, 917, 917, 1018, 1018, 1019, 1019, 1059, 1059, 1068, 1068, 1091, 1091, 1092, 1092, 1112, 1112, 1119, 1119, 1128, 1128, 1147, 1147, 1223, 1223, 1236, 1236]}, "dispersion_cm-1": {"(ζ, 0, 0)": {"ζ = 0": [0, 0, 0, 44, 46, 49, 50, 60, 61, 64, 70, 71, 77, 78, 81, 90, 93, "…", 1160, 1162, 1174, 1221, 1221, 1224], "ζ = 1/4*": [20, 39, 41, 42, 51, 54, 56, 58, 65, 68, 73, 74, 78, 85, 86, "…", 1162, 1177, 1217, 1220, 1223], "ζ = 1/2": [36, 44, 46, 46, 54, 57, 65, 66, 73, 73, 75, 75, 87, 88, 90, 92, "…", 1161, 1180, 1212, 1218, 1222]}, "(0, ζ, 0)": {"ζ = 0": [0, 0, 0, 44, 46, 49, 60, 60, 60, 61, 70, 72, 77, 81, 81, 90, 94, "…", 1162, 1194, 1210, 1224, 1227], "ζ = 1/4*": [16, 28, 35, 44, 47, 52, 58, 61, 61, 70, 70, 72, 74, 83, 84, "…", 1161, 1196, 1207, 1225, 1226], "ζ = 1/2": [31, 31, 48, 48, 53, 53, 59, 59, 65, 65, 70, 70, 82, 82, 88, 88, 95, 95, 101, 101, 103, 103, 111, 111, 115, 115, 122, 122, 127, 127, "…", 1124, 1124, 1138, 1138, 1161, 1161, 1201, 1201, 1226, 1226]}, "(0, 0, ζ)": {"ζ = 0": [0, 0, 0, 44, 46, 49, 50, 60, 61, 62, 70, 71, 77, 78, 81, 90, 93, "…", 1162, 1206, 1221, 1224, 1243], "ζ = 1/4*": [16, 19, 36, 44, 47, 49, 52, 60, 61, 64, 67, 73, 78, 82, 83, "…", 1154, 1214, 1224, 1230, 1242], "ζ = 1/2": [31, 31, 38, 38, 52, 52, 54, 54, 62, 62, 79, 79, 81, 81, 85, 85, 90, 90, 97, 97, 107, 107, 114, 114, 120, 120, 126, 126, 133, 133, "…", 1119, 1119, 1129, 1129, 1147, 1147, 1223, 1223, 1238, 1238]}}, "density_of_states": {"bin_width_cm-1": 100, "percent_of_modes": [14, 22, 8, 10, 8, 11, 3, 3, 0, 3, 9, 7, 3]}, "mean_frequency_cm-1": 462, "mean_frequency_by_element_cm-1": {"K": 96, "Lu": 135, "P": 648, "O": 508}, "debye_temperature_of_the_mean_frequency_K": 886, "widest_gap_cm-1": 152, "branch_groups": [{"branches": 48, "range_cm-1": [0, 207], "kinetic_energy_percent": {"O": 44, "K": 25, "Lu": 22}}, {"branches": 8, "range_cm-1": [221, 273], "kinetic_energy_percent": {"O": 73, "P": 13, "Lu": 13}}, {"branches": 12, "range_cm-1": [295, 343], "kinetic_energy_percent": {"O": 87, "P": 10}}, {"branches": 4, "range_cm-1": [373, 398], "kinetic_energy_percent": {"O": 87, "P": 11}}, {"branches": 4, "range_cm-1": [418, 429], "kinetic_energy_percent": {"O": 95}}, {"branches": 4, "range_cm-1": [460, 469], "kinetic_energy_percent": {"O": 84, "P": 15}}, {"branches": 4, "range_cm-1": [489, 508], "kinetic_energy_percent": {"O": 72, "P": 27}}, {"branches": 4, "range_cm-1": [535, 556], "kinetic_energy_percent": {"O": 62, "P": 37}}, {"branches": 8, "range_cm-1": [566, 600], "kinetic_energy_percent": {"O": 75, "P": 25}}, {"branches": 4, "range_cm-1": [624, 632], "kinetic_energy_percent": {"O": 76, "P": 23}}, {"branches": 4, "range_cm-1": [745, 758], "kinetic_energy_percent": {"O": 51, "P": 49}}, {"branches": 4, "range_cm-1": [910, 979], "kinetic_energy_percent": {"O": 77, "P": 23}}, {"branches": 4, "range_cm-1": [1016, 1021], "kinetic_energy_percent": {"O": 97}}, {"branches": 4, "range_cm-1": [1056, 1069], "kinetic_energy_percent": {"O": 78, "P": 22}}, {"branches": 16, "range_cm-1": [1080, 1243], "kinetic_energy_percent": {"O": 60, "P": 40}}], "zero_point_energy_meV_per_atom": 85.9, "vibrational_free_energy_meV_per_atom": {"50 K": 85, "100 K": 83, "200 K": 72, "298 K": 54, "600 K": -33, "1000 K": -200}, "vibrational_entropy_J_per_K_mol_atoms": {"50 K": 2.4, "100 K": 6.8, "200 K": 14.4, "298 K": 20.5, "600 K": 34.1, "1000 K": 45.7}, "isochoric_heat_capacity_J_per_K_mol_atoms": {"50 K": 4.3, "100 K": 8.5, "200 K": 13.6, "298 K": 16.8, "600 K": 21.7, "1000 K": 23.6}, "isochoric_specific_heat_at_298_K_J_per_g_K": 0.478, "mean_on_site_force_constant_N_per_m": {"K": 25, "Lu": 272, "P": 1037, "O": 361}, "rms_displacement_along_one_axis_at_298_K_Å": {"K": 0.176, "Lu": 0.084, "P": 0.091, "O": 0.127}, "rms_displacement_along_one_axis_at_0_K_Å": {"K": 0.072, "Lu": 0.032, "P": 0.043, "O": 0.064}, "rms_displacement_by_axis_at_298_K_Å": {"K": {"a": 0.167, "b": 0.209, "c": 0.157}, "Lu": {"a": 0.087, "b": 0.075, "c": 0.088}, "P": {"a": 0.094, "b": 0.087, "c": 0.092}, "O": {"a": 0.124, "b": 0.124, "c": 0.132}}}, "ground_state": {"method": "r²SCAN", "program": "dft", "energy_above_hull_meV_per_atom": 0, "magnetic_order": "none"}, "notes_on_the_results": {"notes": ["The zone's boundary is listed only where a wave doubles the cell. The softest mode there has 44% of its kinetic energy on O, 31% on Lu, 13% on P and 12% on K. O moves furthest."]}, "run_times": {"this_property": ["r²SCAN single point, 298 runs: from 16 s (44 atoms, 32 k-points) to 3.0 min (88 atoms, 16 k-points) on 16 vCPUs, summing to 4.1 h.", "r²SCAN DFPT permittivity and Born charges with their ground state (44 atoms, 20 k-points, further k-points of its own for the field's response): 40 s on 16 vCPUs (AMD EPYC).", "phonopy, phonon spectrum and thermal properties from given force constants (44 atoms): 39 s on 4 vCPUs (Intel Xeon).", "phonopy, phonon density of states from given force constants (44 atoms): 6 s on 4 vCPUs (Intel Xeon).", "phonopy, phonon dispersion from given force constants (44 atoms): 4 s on 4 vCPUs (Intel Xeon).", "Together these used 66 vCPU-hours."]}}